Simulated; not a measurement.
{"formula": "La2InBi5", "space_group": "Cmmm", "property": "surface energy and work function", "of": {"face": "(1 1 0)", "terminations": ["La, with Bi at 0.24 Å beneath it as cut", "2 Bi, with La at 1.61 Å beneath it as cut"]}, "method": {"name": "r²SCAN+rVV10 on a slab", "program": "dft", "known_error": "In our r²SCAN tests, work functions were 0.2 eV too low on average and up to 0.7 (37 faces of 16 crystals), and five elements' mean surface energies within 21% of measurement; compounds' are untested."}, "notes": ["The surface stress is rough: in our test on one face of a metal, it went from 0.8 to 1.9 N/m with the mesh and the thickness.", "The cut breaks 17.1 La–Bi (3.46 to 3.47 Å), 8.6 Bi–Bi (3.46 to 3.58 Å) and 2.9 In–Bi (3.46 Å) bonds per nm², for the two new faces together.", "The slab's two sides differ, so its energy and stress are their means, and any pair of numbers is in the order of the terminations.", "The slab is bare and stoichiometric. A learned potential (PET-OMat) chose its cut and starting positions, from which r²SCAN+rVV10 relaxed it, with its middle held. A reconstruction may have been missed, and no other thickness was tried.", "The values leave out spin–orbit coupling."], "structure": {"cell": {"a": 9.379, "b": 10.167, "c": 5.068}, "sites": [["La", "4i", 0, 0.2339, 0], ["In", "2c", 0.5, 0, 0.5], ["Bi", "2d", 0, 0, 0.5], ["Bi", "4f", 0.25, 0.25, 0.5], ["Bi", "4g", 0.2694, 0, 0]], "relaxed_in": "r²SCAN+rVV10", "starting_structure": "a calculated one from the Alexandria database", "slab": {"atoms": 16, "thickness_A": 13.8, "surface_cell": {"a": 5.07, "b": 6.92, "gamma": 90.0}}}, "values": {"mean_surface_energy_J_per_m2": 0.73, "work_function_eV": [3.31, 4.35], "mean_tensile_surface_stress_averaged_over_directions_N_per_m": 0.8, "outer_atoms_move_out_from_slab_middle_A": [{"La": -0.35}, {"Bi": {"least": -0.14, "greatest": 0.01}}]}, "ground_state": {"method": "r²SCAN+rVV10", "program": "dft", "energy_above_hull_meV_per_atom": 43, "magnetic_order": "none"}, "notes_on_the_results": {"notes": ["Another cut of this face gives 0.68 J/m².", "Another cut of this face gives 0.67 J/m²."]}, "run_times": {"this_property": ["The learned potential PET-OMat, first guess at the structure, which DFT may not use (8 atoms): 11 s on 4 vCPUs (AMD EPYC).", "The learned potential PET-OMat, screening and relaxations of candidate slabs, 3 runs (at most 112 atoms): from 54 s (1 face) to 2.3 min (12 faces) on 16 vCPUs, summing to 4.2 min.", "r²SCAN+rVV10 relaxation in a fixed cell, 6 runs (cell with vacuum): from 68 s (16 atoms, 48 k-points, 9 steps) to 4.0 min (32 atoms, 24 k-points, 8 steps) on 16 vCPUs (Intel Xeon), summing to 14 min.", "r²SCAN+rVV10 single point, 10 runs: from 25 s (8 atoms, 858 k-points) to 1.9 min (32 atoms, 48 k-points, cell with vacuum) on 16 vCPUs (Intel Xeon), summing to 13 min.", "Together these used 8.3 vCPU-hours.", "These runs were for 6 cuts of its faces together."]}}